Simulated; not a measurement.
{"conductor": "Rh (fcc)", "boundary": "Σ15 (5-12)[11-2] symmetric tilt boundary", "disorientation_deg": 48.2, "series": ["The resistance of grain boundaries in Rh (fcc): symmetric tilt about [11-2]", "The resistance of the Σ15 (5-12)[11-2] symmetric tilt boundary in cubic conductors"], "method": "Landauer transmission at zero bias between two semi-infinite perfect crystals, from plane-wave PAW DFT in our DFT code, in r²SCAN, PBEsol and LAK (the meta-GGA of Lebeda, Aschebrock and Kümmel), all on one structure. The junction's potential comes from a slab of 139 atoms, with about 15 Å or more of each crystal, k-points that span 38 Å or more, a Gaussian smearing of 0.1 eV and no search for lower electronic states. The program then solved that slab again with Fermi–Dirac occupations at 300 K, on k-points that it chose for an error of 1% in the resistance (92 inequivalent ones in r²SCAN, where the table of runs counts the first run's). Each crystal's potential comes from a bulk run of its own. The plane waves fade out smoothly around 450 eV in r²SCAN, 360 eV in PBEsol and 570 eV in LAK. The conductance per area, G, is averaged over the electrons' energies at 300 K, with the atoms at rest, and is summed over 337 inequivalent k-points in r²SCAN, which the program refined. With G₁ and G₂ the perfect crystals' ballistic conductances, the specific resistance is 1/G − (1/G₁ + 1/G₂)/2, a formula that takes the arriving electrons' directions to be randomised. 1 fΩ m² is 10⁻¹⁵ Ω m².", "structure_found_by": "The clean boundary is flat, ordered and at 0 K. 2,202 trials on interatomic potentials, ranked by the learned potential PET-MAD, proposed its forms. r²SCAN relaxed the best in a periodic bicrystal, whose boundaries are about 12 Å apart, and this is the lowest that ended soundly, or the simplest that ties with it. It was then set between two perfect crystals at r²SCAN's lattice, which were held at the offset of that bicrystal's grains, and r²SCAN relaxed the 19 Å between them again, in a slab with about 7 Å or more of each.", "tests": "On 15 ordered grain boundaries in 11 conductors, 25 Å of each crystal in the slab changed the resistance by at most 0.5%. Relaxing a region about 10 Å thicker around each of those boundaries changed its resistance by at most 2%. As a second code, SIESTA with TBtrans repeated 200 of our smaller ordered boundaries in PBEsol, on the same structures and by the same formula. Of those, 95 had a guest, and 183 were drawn at random. It gave no result on 2 more. Our DFT code's whole resistance differed from SIESTA's by a median 1.3%, and by at most 20%.", "lab_check": "This method missed its lab check. As a share of what measured polycrystals show for each boundary crossed, which is itself uncertain by up to twofold, the median resistance of clean coincidence boundaries was about 90% in Al, 20% in Cu and 20% in Ni. Against less certain measurements it was about 50% in Au and 80% in Mo. Aluminium's coherent twin resisted 9 times as much as in its one measurement, in each of two programs. Earlier studies by this method missed too, as real boundaries in bulk metals resisted more than the calculated ones.", "results": {"r²SCAN": {"specific_resistance_fOhm_m2": 0.333, "conductance_per_fOhm_m2": 1.323, "perfect_crystal's_ballistic_conductance_per_fOhm_m2": 2.36, "percent_of_channels_reflected": 44.1, "program's_estimate_of_the_k_sum's_error_in_the_conductance_percent": 0.8}, "PBEsol": {"specific_resistance_fOhm_m2": 0.34, "conductance_per_fOhm_m2": 1.308, "perfect_crystal's_ballistic_conductance_per_fOhm_m2": 2.35, "percent_of_channels_reflected": 44.4, "program's_estimate_of_the_k_sum's_error_in_the_conductance_percent": 0.9}, "LAK": {"specific_resistance_fOhm_m2": 0.325, "conductance_per_fOhm_m2": 1.343, "perfect_crystal's_ballistic_conductance_per_fOhm_m2": 2.38, "percent_of_channels_reflected": 43.6, "program's_estimate_of_the_k_sum's_error_in_the_conductance_percent": 0.8}}, "range_across_methods_as_percent_of_their_mean": 4.5, "resistivity_that_one_such_boundary_across_a_line_every_10_nm_would_add_uOhm_cm": {"r²SCAN": 3.33, "PBEsol": 3.4, "LAK": 3.25}, "copper_calculated_likewise": {"boundary": "Σ15 (5-12)[11-2] symmetric tilt boundary", "specific_resistance_fOhm_m2": {"r²SCAN": 0.128, "PBEsol": 0.127, "LAK": 0.132}, "this_boundary's_over_that": {"r²SCAN": 2.6, "PBEsol": 2.7, "LAK": 2.5}}, "the_boundary": {"about": "In r²SCAN, for the clean boundary in the periodic bicrystal. A bond joins atoms within 3.24 Å. An atom is disturbed if its neighbours lie, as a root mean square, over a tenth of the shortest bond from their places in either grain.", "lattice_constants_A": [3.801, 3.801, 3.801], "energy_J_m2": 1.538, "excess_volume_A3_per_A2": 0.33, "repeat's_area_A2": 39.6, "the_boundary's_plane_is": "a mirror", "disturbed_atoms_per_nm2": 27.8, "net_bonds_missing_per_nm2": 12.6, "shortest_distances_A": {"bicrystal": {"Rh–Rh": 2.33}, "bulk": {"Rh–Rh": 2.69}}}, "its_electrons": {"method": "r²SCAN", "percent_reflected_at_0.15_eV_below_the_Fermi_level_at_it_and_0.15_eV_above": [44, 44, 44], "least_and_most_Bader_charge_e": {"between_the_crystals": {"Rh": [-0.03, 0.01]}, "in_the_lower_crystal": {"Rh": 0.0}}}, "structure": {"repeat_in_the_plane_A": [[4.6548, 0.0, 0.0], [0.0, 8.4984, 0.0]], "lower_crystal": {"fills_the_heights_below_A": 2.767, "vectors_A": [[-4.6548, 0.0, 0.0], [0.0, -8.4984, 0.0], [-0.7758, 2.5495, 0.3469]], "atoms_A": [["Rh", 2.327, 0.0, 6.063]]}, "atoms_between_A": [["Rh", 0.004, 2.552, 2.935], ["Rh", 3.874, 5.092, 3.306], ["Rh", 3.104, 7.643, 3.634], ["Rh", 2.33, 1.697, 3.974], ["Rh", 1.546, 4.24, 4.345], ["Rh", 0.775, 6.797, 4.672], ["Rh", 0.003, 0.847, 5.001], ["Rh", 3.876, 3.383, 5.387], ["Rh", 3.1, 5.949, 5.723], ["Rh", 2.328, -0.001, 6.053], ["Rh", 1.553, 2.521, 6.401], ["Rh", 0.775, 5.105, 6.76], ["Rh", 4.647, 7.658, 7.103], ["Rh", 3.877, 1.661, 7.454], ["Rh", 3.104, 4.259, 7.794], ["Rh", 2.322, 6.831, 8.143], ["Rh", 1.54, 0.803, 8.526], ["Rh", 0.806, 3.367, 8.77], ["Rh", 0.009, 6.027, 9.157], ["Rh", 3.839, 8.435, 9.681], ["Rh", 3.097, 2.498, 9.837], ["Rh", 2.312, 5.184, 10.216], ["Rh", 1.489, 7.61, 10.779], ["Rh", 0.744, 1.701, 10.855], ["Rh", 4.602, 4.295, 10.961], ["Rh", 3.085, 0.897, 12.125], ["Rh", 3.748, 6.721, 12.125], ["Rh", 2.297, 3.449, 12.125], ["Rh", 4.602, 4.295, 13.29], ["Rh", 0.744, 1.701, 13.395], ["Rh", 1.489, 7.61, 13.471], ["Rh", 2.312, 5.184, 14.035], ["Rh", 3.097, 2.498, 14.413], ["Rh", 3.839, 8.435, 14.57], ["Rh", 0.009, 6.027, 15.094], ["Rh", 0.806, 3.367, 15.481], ["Rh", 1.54, 0.803, 15.725], ["Rh", 2.322, 6.831, 16.107], ["Rh", 3.104, 4.259, 16.457], ["Rh", 3.877, 1.661, 16.796], ["Rh", 4.647, 7.658, 17.148], ["Rh", 0.775, 5.105, 17.491], ["Rh", 1.553, 2.521, 17.85], ["Rh", 2.328, -0.001, 18.197], ["Rh", 3.1, 5.949, 18.527], ["Rh", 3.876, 3.383, 18.864], ["Rh", 0.003, 0.847, 19.249], ["Rh", 0.775, 6.797, 19.579], ["Rh", 1.546, 4.24, 19.906], ["Rh", 2.33, 1.697, 20.276], ["Rh", 3.104, 7.643, 20.617], ["Rh", 3.874, 5.092, 20.945], ["Rh", 0.004, 2.552, 21.316]], "upper_crystal": {"fills_the_heights_above_A": 21.484, "vectors_A": [[4.6548, 0.0, 0.0], [0.0, 8.4984, 0.0], [0.7758, -2.5495, 0.3469]], "atoms_A": [["Rh", 2.327, 0.0, 18.188]]}}, "run_times": ["r²SCAN relaxation between two leads, in our DFT code (93 atoms): 14 s on one H200.", "r²SCAN transmission in our DFT code (139 atoms): 290 s on one H200.", "PBEsol transmission in our DFT code (139 atoms): 649 s on one H200.", "LAK transmission in our DFT code (139 atoms): 382 s on one H200."]}